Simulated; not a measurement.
{"material": "Zr2Ni", "space_group": "I4/mcm (140)", "method": "Plane-wave PAW DFT in our DFT code, on a perfect, fully ordered crystal, which may really be disordered, or stable only at another pressure or temperature. The main method, r²SCAN, relaxed it at 0 K within its space group, and searched its primitive cell for a lower electronic or magnetic state. Its Fermi surface is in r²SCAN, PBEsol, LAK (the meta-GGA of Lebeda, Aschebrock and Kümmel), HSE06 and r²SCAN with spin–orbit coupling, all from that structure and any moments, with no further search. Spin–orbit coupling is left out unless it's named. The interpolated bands were cut into sheets at a row of energies, for a thermal mean at 295 K, and Chambers's formula was summed over the electrons' semiclassical orbits on them, without magnetic breakdown. Except in any section on phonons, the scattering isn't calculated. Every state is assumed to have either the same mean free path λ or the same relaxation time, whose size then cancels from the weak-field Hall coefficient. In r²SCAN, PBEsol, LAK, HSE06 and r²SCAN with spin–orbit coupling the sheets are the program's coarser ones, since the run with the usual ones failed. The Hall tensors for assumed scattering in r²SCAN, PBEsol, LAK, HSE06 and r²SCAN with spin–orbit coupling, at 295 K, and any bands' parts of them, come instead from further runs, in which our own code summed the weak-field limit of Chambers's formula over the sheets' triangles, with no orbits. Those sheets were cut at the usual accuracy.", "definitions": "The Hall tensor R is that of E = (R B) × J, and is negative for electrons. Its mean is a third of its trace. The Hall density is 1/|eR|, from that mean, and counts the carriers only for a single round pocket. ρλ is the resistivity times an equal path, and its mean is that of the mean conductivity. The Hall mobility is the size of the mean R over the mean resistivity, so in an anisotropic metal it mixes directions. It's left out where the anisotropy is extreme, or puts it above the mobility for every choice of axes. The ballistic conductance is per area of the named plane. x lies along a, y in the plane of a and b, and z at right angles to both.", "tests": "Our tests, as shares of a Hall tensor's largest component (or of 0.5e-10 m³/C, if that is more), for assumed scattering: in the main method, finer meshes and sheets moved about 4,000 metals' tensors at 0 K by a median 0.3%, about one in 100 by over 10%, and the worst by 56%. Our own sum over the triangles stands in for the orbits where the usual sheets failed, where ρλ differs over tenfold between directions, or where the tensors at 0 and 295 K lie very far apart. In PBEsol, VASP with BoltzTraP2 repeated 131 cells of up to 8 atoms within a median 2.5% for equal paths and 5% for equal times, though a tenth were over about 20% off, and the worst 73%. The finer settings moved the mean transverse magnetoresistance at 100 T nm by a median 0.3% of itself and up to 20%, where it's over 0.001%. HSE06's k-mesh is twice as coarse as the others', and neither it nor the phonons' meshes were tested.", "lab_check": "Our Hall coefficients missed their lab check, which was fixed beforehand for equal paths. In 15 nonmagnetic compounds at room temperature, two of them silicides and none an aluminide, the main method's differed from the measured ones by a median 59%, with one sign wrong, and 5 of 14 elements' signs were wrong too. For equal times the compounds' differed by 57%, with no sign wrong. With the phonons' own scattering they differed by 39%, with no sign wrong, in the 14 that gave a value. Most of the measurements are of films or were read off figures, and three doubtful ones were left out. Other studies of three of our worst misses, which we looked for only afterwards, differ from those used by up to tenfold and lie nearer to ours, so these figures may overstate our errors up to twofold.", "series": ["The Ni–Zr system: Hall coefficients", "Crystals in I4/mcm with 2 Ni and 4 X in the primitive cell: Hall coefficients", "Crystals in I4/mcm with 4 Zr and 2 X in the primitive cell: Hall coefficients"], "doubts": ["Some of these results are doubtful; see the notes after them."], "with_the_phonons'_scattering": {"method": "The linearised Boltzmann equation was solved at 295 K, at each functional's own 0 K lattice and without spin–orbit coupling, with harmonic phonons and their couplings from density-functional perturbation theory. It leaves out thermal expansion, anharmonicity, defects and all other scattering. The mean free path is ρλ over the resistivity, averaged over three axes.", "by_method": {"r²SCAN": {"Hall_coefficient_1e-10_m3_C": {"field along a": 2.6, "field along c": -3.32, "mean": 0.624}, "resistivity_uohm_cm": {"along a": 75.3, "along c": 102.0, "mean": 82.5}, "mean_free_path_nm": 1.78, "Hall_mobility_cm2_V_s": 0.76, "cell_lengths_A": [6.471, 6.471, 5.244]}}, "the_resistivity's_lab_check": "This method missed its lab check. At room temperature the main method differed from the measured phonon-limited resistivities of 10 compounds by a factor of 1.6 on average (7 too low). Studies of one compound can differ by 70%. It differed from 16 less certain values, most of which include defects' resistance, by a factor of 1.9 on average (15 too low)."}, "Hall_coefficient_at_295_K_for_assumed_scattering_1e-10_m3_C": {"r²SCAN": {"equal_mean_free_paths": {"field along a": 1.11, "field along c": -1.3, "mean": 0.303}, "equal_relaxation_times": {"field along a": 1.43, "field along c": -4.09, "mean": -0.408}}, "PBEsol": {"equal_mean_free_paths": {"field along a": -0.255, "field along c": -0.65, "mean": -0.387}, "equal_relaxation_times": {"field along a": 0.68, "field along c": -2.42, "mean": -0.354}}, "LAK": {"equal_mean_free_paths": {"field along a": 3.12, "field along c": -0.667, "mean": 1.86}, "equal_relaxation_times": {"field along a": 2.77, "field along c": -3.75, "mean": 0.6}}, "HSE06": {"equal_mean_free_paths": {"field along a": 2.61, "field along c": -1.61, "mean": 1.21}, "equal_relaxation_times": {"field along a": 0.872, "field along c": -3.36, "mean": -0.538}}, "r²SCAN with spin–orbit coupling": {"equal_mean_free_paths": {"field along a": 1.2, "field along c": -1.44, "mean": 0.322}, "equal_relaxation_times": {"field along a": 1.65, "field along c": -4.11, "mean": -0.271}}}, "its_mean_for_equal_paths": {"sign": "The methods disagree on its sign.", "range_across_methods_1e-10_m3_C": 2.25, "as_percent_of_their_mean_size": 280.0, "equal_times_give_the_opposite_sign_in": ["r²SCAN", "HSE06", "r²SCAN with spin–orbit coupling"]}, "from_that_mean": {"LAK": {"sign": "as of holes", "Hall_density_1e22_per_cm3": 3.36, "Hall_density_per_atom": 0.615, "Hall_mobility_for_each_nm_of_path_cm2_V_s": 1.16}}, "by_band_in_r²SCAN_for_equal_paths": {"about": "The bands near the Fermi level, upwards in energy, but for those with next to no part. Two that a screw axis sticks together on a face of the zone count as one.", "bands": [{"percent_of_the_conductivity": 0.5, "part_of_the_mean_Hall_coefficient_1e-10_m3_C": 0.222}, {"percent_of_the_conductivity": 53.8, "part_of_the_mean_Hall_coefficient_1e-10_m3_C": 4.92}, {"percent_of_the_conductivity": 45.4, "part_of_the_mean_Hall_coefficient_1e-10_m3_C": -4.7}, {"percent_of_the_conductivity": 0.2, "part_of_the_mean_Hall_coefficient_1e-10_m3_C": -0.14}]}, "magnetoresistance": {"about": "The rise of the resistivity in a field, in % and to no finer than 0.001, for equal paths. It depends only on the field times the path. A mean is over fields and currents along x, y and z. These values have no lab check.", "transverse_mean": {"r²SCAN": {"100 T nm": 3.2, "1000 T nm": 77.0}, "PBEsol": {"100 T nm": 3.1, "1000 T nm": 78.0}, "LAK": {"100 T nm": 3.1, "1000 T nm": 72.0}, "HSE06": {"100 T nm": 2.3, "1000 T nm": 55.0}, "r²SCAN with spin–orbit coupling": {"100 T nm": 3.0, "1000 T nm": 76.0}}, "longitudinal_mean": {"r²SCAN": {"100 T nm": 1.7, "1000 T nm": 32.0}, "PBEsol": {"100 T nm": 1.7, "1000 T nm": 32.0}, "LAK": {"100 T nm": 1.7, "1000 T nm": 31.0}, "HSE06": {"100 T nm": 1.0, "1000 T nm": 20.0}, "r²SCAN with spin–orbit coupling": {"100 T nm": 1.5, "1000 T nm": 31.0}}, "in_r²SCAN_at_100_T_nm": {"field along x": {"current along x": 1.9, "current along y": 3.5, "current along z": 3.3}, "field along y": {"current along x": 3.5, "current along y": 1.9, "current along z": 3.3}, "field along z": {"current along x": 2.7, "current along y": 2.7, "current along z": 1.4}}}, "Fermi_surface": {"r²SCAN": {"rho_lambda_1e-16_ohm_m2": {"along a": 13.9, "along c": 17.1, "mean": 14.8}, "mean_speed_1e5_m_s": 2.85, "ballistic_conductance_1e15_S_m2": {"(001)": 0.456, "(100)": 0.52, "(110)": 0.518, "(101)": 0.49, "(111)": 0.505}}, "PBEsol": {"rho_lambda_1e-16_ohm_m2": {"along a": 12.8, "along c": 15.2, "mean": 13.5}, "mean_speed_1e5_m_s": 2.75, "ballistic_conductance_1e15_S_m2": {"(001)": 0.506, "(100)": 0.571, "(110)": 0.559, "(101)": 0.539, "(111)": 0.553}}, "LAK": {"rho_lambda_1e-16_ohm_m2": {"along a": 14.7, "along c": 19.2, "mean": 16.0}, "mean_speed_1e5_m_s": 2.92, "ballistic_conductance_1e15_S_m2": {"(001)": 0.407, "(100)": 0.484, "(110)": 0.483, "(101)": 0.452, "(111)": 0.469}}, "HSE06": {"rho_lambda_1e-16_ohm_m2": {"along a": 14.8, "along c": 19.1, "mean": 16.0}, "mean_speed_1e5_m_s": 3.5, "ballistic_conductance_1e15_S_m2": {"(001)": 0.408, "(100)": 0.482, "(110)": 0.48, "(101)": 0.452, "(111)": 0.471}}, "r²SCAN with spin–orbit coupling": {"rho_lambda_1e-16_ohm_m2": {"along a": 14.2, "along c": 17.4, "mean": 15.1}, "mean_speed_1e5_m_s": 2.81, "ballistic_conductance_1e15_S_m2": {"(001)": 0.449, "(100)": 0.51, "(110)": 0.508, "(101)": 0.482, "(111)": 0.496}}}, "at_0_K": {"Hall_coefficient_1e-10_m3_C": {"r²SCAN": {"equal_mean_free_paths": {"field along a": 0.514, "field along c": -0.319, "mean": 0.236}, "equal_relaxation_times": {"field along a": 1.65, "field along c": -3.55, "mean": -0.083}}}, "largest_change_of_a_component_with_finer_meshes_and_sheets_in_r²SCAN": {"equal_mean_free_paths": {"1e-10_m3_C": 0.006, "percent_of_the_largest_component": 1.2}, "equal_relaxation_times": {"1e-10_m3_C": 0.006, "percent_of_the_largest_component": 0.2}}}, "second_code": {"method": "VASP 6.6.1's PBEsol bands on the same structure, interpolated by BoltzTraP2 and summed at 295 K by our own code. That interpolation converges slowly where bands cross, so its values on a coarser mesh are given too.", "Hall_coefficient_1e-10_m3_C_from_4050_distinct_k_points": {"equal_mean_free_paths": {"field along a": -0.315, "field along c": -0.668, "mean": -0.433}, "equal_relaxation_times": {"field along a": 0.701, "field along c": -2.56, "mean": -0.385}}, "Hall_coefficient_1e-10_m3_C_from_1782_distinct_k_points": {"equal_mean_free_paths": {"field along a": -0.359, "field along c": -0.692, "mean": -0.47}, "equal_relaxation_times": {"field along a": 0.363, "field along c": -2.52, "mean": -0.596}}, "largest_difference_from_dft's_PBEsol_as_percent_of_its_largest_component": {"equal_mean_free_paths": 9.2, "equal_relaxation_times": 5.6}}, "copper_calculated_likewise": {"Hall_coefficient_at_295_K_1e-10_m3_C": {"with_the_phonons'_scattering": {"r²SCAN": -0.399, "PBEsol": -0.389, "RPBE": -0.477}, "equal_mean_free_paths": {"r²SCAN": -0.357, "PBEsol": -0.358, "LAK": -0.35, "HSE06": -0.375}, "equal_relaxation_times": {"r²SCAN": -0.452, "PBEsol": -0.453, "LAK": -0.444, "HSE06": -0.472}}, "transverse_magnetoresistance_at_100_T_nm_percent": {"r²SCAN": 0.027, "PBEsol": 0.027, "LAK": 0.027, "HSE06": 0.028}}, "structure_in_r²SCAN": {"conventional_cell": {"lengths_A": [6.4709, 6.4709, 5.2443], "angles_deg": [90.0, 90.0, 90.0]}, "primitive_vectors_A": [[-3.2354, 3.2354, 2.6222], [3.2354, -3.2354, 2.6222], [3.2354, 3.2354, -2.6222]], "fractional_sites": [["Zr", 0.6641, 0.1641, 0.8281], ["Zr", 0.3359, 0.8359, 0.1719], ["Zr", 0.1641, 0.3359, 0.5], ["Zr", 0.8359, 0.6641, 0.5], ["Ni", 0.25, 0.25, 0.0], ["Ni", 0.75, 0.75, 0.0]]}, "notes_on_the_results": {"doubts": ["In HSE06 the program warned of a possible lower state, with a gap or unpaired spins, though true metals can get that warning too. None was searched for.", "The mean Hall coefficient's sign depends on the scattering: r²SCAN's for equal paths is the opposite of that for equal times, and so may be wrong.", "In r²SCAN its bands' parts of the mean Hall coefficient for equal paths nearly cancel, so unequal scattering could change even its sign."]}, "run_times": ["r²SCAN relaxation of the crystal, with a search for lower electronic states, in our DFT code (6 atoms): 493 s on 32 vCPUs (Intel Xeon).", "r²SCAN Fermi sheets at 295 K, with their orbits in a magnetic field, in our DFT code, in which at least one calculation stopped for want of memory: 31 s on 16 vCPUs (AMD EPYC).", "r²SCAN Fermi sheets at 295 K, with their orbits in a magnetic field, in our DFT code (6 atoms): 82 s on 16 vCPUs (AMD EPYC).", "r²SCAN Fermi sheets at 0 K, with their orbits in a magnetic field, in our DFT code, 2 runs (6 atoms): 54 to 55 s each on 16 vCPUs (AMD EPYC, Intel Xeon).", "PBEsol Fermi sheets at 295 K, with their orbits in a magnetic field, in our DFT code, in which at least one calculation stopped for want of memory: 52 s on 16 vCPUs (Intel Xeon).", "PBEsol Fermi sheets at 295 K, with their orbits in a magnetic field, in our DFT code (6 atoms): 53 s on 16 vCPUs (Intel Xeon).", "LAK Fermi sheets at 295 K, with their orbits in a magnetic field, in our DFT code, in which at least one calculation stopped for want of memory: 75 s on 16 vCPUs (AMD EPYC).", "LAK Fermi sheets at 295 K, with their orbits in a magnetic field, in our DFT code (6 atoms): 84 s on 16 vCPUs (AMD EPYC 9755).", "HSE06 Fermi sheets at 295 K, with their orbits in a magnetic field, in our DFT code, in which at least one calculation stopped for want of memory: 115 s on 16 vCPUs (AMD EPYC).", "HSE06 Fermi sheets at 295 K, with their orbits in a magnetic field, in our DFT code (6 atoms): 41 s on 16 vCPUs (AMD EPYC).", "r²SCAN with spin–orbit coupling Fermi sheets at 295 K, with their orbits in a magnetic field, in our DFT code, in which at least one calculation stopped for want of memory: 346 s on 16 vCPUs (Intel Xeon).", "r²SCAN with spin–orbit coupling Fermi sheets at 295 K, with their orbits in a magnetic field, in our DFT code (6 atoms): 72 s on 16 vCPUs (AMD EPYC).", "r²SCAN phonons and their Hall coefficient, in our DFT code (6 atoms): 2,341 s on 32 vCPUs (AMD EPYC).", "r²SCAN Fermi sheets at 295 K, for the sum over their triangles, in our DFT code (6 atoms): 301 s on 16 vCPUs (AMD EPYC).", "PBEsol Fermi sheets at 295 K, for the sum over their triangles, in our DFT code (6 atoms): 633 s on 16 vCPUs (Intel Xeon).", "LAK Fermi sheets at 295 K, for the sum over their triangles, in our DFT code (6 atoms): 151 s on 16 vCPUs (AMD EPYC).", "HSE06 Fermi sheets at 295 K, for the sum over their triangles, in our DFT code (6 atoms): 215 s on 16 vCPUs (AMD EPYC).", "r²SCAN with spin–orbit coupling Fermi sheets at 295 K, for the sum over their triangles, in our DFT code, in which at least one calculation stopped for want of memory: 81 s on 16 vCPUs (AMD EPYC).", "r²SCAN with spin–orbit coupling Fermi sheets at 295 K, for the sum over their triangles, in our DFT code (6 atoms): 661 s on 32 vCPUs (AMD EPYC)."]}